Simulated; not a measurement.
{"formula": "Sr3Cu2Au4", "space_group": "C2/m", "property": "orbital make-up of the electronic states", "method": {"name": "r²SCAN, with Löwdin's projections of the states", "program": "our DFT code", "known_error": "In our tests on 61 crystals, our DFT code and VASP agreed within 0.05 eV on a centre and 1 point on a share nine times in ten, but another choice of orbitals often changes a share by 10 to 60% of itself, and typically moves a centre by 0.1 eV, or by 0.3 for an early metal's d and 0.7 for a metal's p."}, "notes": ["Our DFT code projects the states on free atoms' orbitals, made orthogonal by Löwdin's method, and our own script averages over energy, so counts and shares are approximate.", "A shell's centre is the mean energy of the middle 80% of its filled states, over all its element's atoms, and its marks are the means around their 10% and 90% points. Its count includes its share of the bonds, so a formally empty shell has one too.", "Energies are from the Fermi level, and states are counted down to −12 eV. A shell may have gaps between its marks, so its centre is a mean and needn't be a level. Weight in a distant band can pull a mark far out, and the centre too.", "Densities of states are of both spins, and are converged to about 5%, except beside narrow peaks and in dips. Those at the Fermi level are averaged over about 0.1 eV, so beside a steep edge they take in its tail.", "The empty d shell of Sr is projected on for the shares, and not for the counts.", "The d shell of Sr is wide enough to take in part of the neighbours' states, so its weight at the Fermi level can be too high.", "These states are calculated without spin–orbit coupling, which would split Au 5d."], "caution": "Some of these results are doubtful; see the notes after them.", "structure": {"cell": {"a": 11.378, "b": 4.522, "c": 8.917, "beta": 107.18}, "sites": [["Sr", "2a", 0, 0, 0], ["Sr", "4i", 0.3349, 0, 0.3327], ["Cu", "4i", 0.3897, 0, 0.7171], ["Au", "4i", 0.0612, 0, 0.3832], ["Au", "4i", 0.2851, 0, 0.9319]], "relaxed_in": "r²SCAN", "starting_structure": "a calculated one from the Alexandria database"}, "values": {"filled_shells": {"Cu 3d": {"electrons_per_atom": 9.9, "centre_eV": -2.6, "lower_mark_eV": -4.0, "upper_mark_eV": -2.1}, "Au 5d": {"electrons_per_atom": 9.8, "centre_eV": -4.73, "lower_mark_eV": -5.6, "upper_mark_eV": -3.4}}, "states_at_the_fermi_level_per_eV_per_atom": 0.34, "mean_states_per_eV_per_atom_in_ranges_from_the_fermi_level": {"−1.5 to 0 eV": 0.28, "−0.3 to 0 eV": 0.3, "0 to 0.3 eV": 0.4, "0 to 1.5 eV": 0.55}, "shares_at_the_fermi_level_percent": {"Sr 4d": 36, "Au 5d": 6, "Cu 3d": 4, "the rest": 54}, "states_at_the_fermi_level_per_eV_per_atom_of_its_element": {"Sr 4d": 0.37, "Cu 3d": 0.066, "Au 5d": 0.046}}, "ground_state": {"method": "r²SCAN", "program": "our DFT code", "energy_above_hull_meV_per_atom": 36, "magnetic_order": "none"}, "notes_on_the_results": {"notes": ["Within 1.5 eV of the Fermi level the density of states, per eV and atom and averaged over about 0.1 eV, is highest (0.65) at the upper end of that range. Within 1.5 eV of the Fermi level it is lowest (0.21) at −1.00 eV.", "The rest of the states lies in shells that aren't named, such as most elements' outer s, or in no orbital, as between the atoms. At the Fermi level it is so large that the named shells are a poor description. Most metals' empty p shells aren't projected on, so their neighbours' counts and shares take in part of that weight."]}, "run_times": {"this_property": ["Our DFT code, r²SCAN single point with density of states, 2 runs (9 atoms, 324 k-points, 2,048-point k-mesh for the density of states): 40 to 46 s each on 16 vCPUs (AMD EPYC).", "Of these, the runs added for the analysis of the shells (methods run: r²SCAN) used 11 vCPU-minutes.", "Of these, the runs added for the analysis of the Fermi level (methods run: r²SCAN) used 12 vCPU-minutes.", "A calculation may also rest on runs that weren't added for it."]}}